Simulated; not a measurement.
{"formula": "La3Rh4Sn4", "space_group": "I-43m", "property": "plasma frequency and Fermi velocity", "method": {"name": "r²SCAN", "program": "The DFT code and BoltzTraP2 26.3.1", "known_error": "In our tests on 28 metals, its plasma frequencies missed the measured ones by 13% in the median and were mostly too high, most of all in the magnets Fe and FeSn, at 1.7 and 2.6 times the measured."}, "notes": ["BoltzTraP2 interpolated the bands from 511 irreducible k-points. The sums over the Fermi surface are at 300 K, without spin–orbit coupling. The plasma frequency is Drude's, unscreened. All electrons are taken to have one mean free path λ, which isn't calculated. Correlations that make electrons heavier are left out.", "These are the figures of the magnetic order that is given, and can change much with that order."], "caution": "The crystal's structure or ground state is in some doubt; see the notes after the results.", "values": {"plasma_frequency_eV": 1.54, "rms_fermi_velocity_1e5_m_per_s": 2.15, "resistivity_times_mean_free_path_1e-16_ohm_m2": 51.8, "spin_polarisation_of_current_percent": 28}, "structure": {"cell": {"a": 8.053}, "sites": [["La", "6b", 0, 0.5, 0.5], ["Rh", "8c", 0.1245, 0.1245, 0.1245], ["Sn", "8c", 0.3059, 0.3059, 0.3059]], "relaxed_in": "r²SCAN", "starting_structure": "a guess, made by putting other elements into a structure that a learned potential had relaxed, and scaling its cell"}, "ground_state": {"method": "r²SCAN", "program": "dft", "energy_above_hull_meV_per_atom": 119, "magnetic_order": "ferromagnetic"}, "notes_on_the_results": {"notes": ["The mean plasma frequency is 1.23 eV for the majority spin and 0.92 eV for the minority spin, which add in squares. In these sums the two spins have 0.40 and 0.06 states per eV and atom, with root-mean-square velocities of 1.85 and 3.57 × 10⁵ m/s. With one relaxation time, the current's spin polarisation is 28%, in favour of the majority spin.", "The remaining notes are on the crystal's structure and ground state.", "Another structure of this formula, one from Alexandria in space group Immm, lies 75 meV per atom below the crystal.", "DFT often gives a metal weak moments that the real one lacks, so this one's may not be real."]}, "run_times": {"this_property": ["r²SCAN single point with band energies, 9 runs (11 atoms, 7×7×7 k-mesh, spin-polarised): from 11 s (bands at 20 k-points) to 86 s (bands at 320 k-points) on 16 vCPUs, summing to 7.5 min.", "BoltzTraP2, band interpolation and Boltzmann transport, 5 runs (11 atoms): from 5 s (10 bands, 20 irreducible k-points) to 12 s (11 bands, 511 irreducible k-points) on 4 vCPUs (AMD EPYC), summing to 35 s.", "Together these used 2.1 vCPU-hours."]}}